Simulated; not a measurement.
{"formula": "Y2Rh3Ir2B4", "space_group": "Fmmm", "property": "electric field gradients and quadrupole couplings", "method": {"name": "r²SCAN", "program": "dft", "known_error": "These runs use's own PAW data, which differ from the ground state's."}, "notes": ["The gradients are for atoms at rest. Vzz is the tensor's principal value of largest size. A coupling is the size of eQVzz/h, for the isotope's tabulated quadrupole moment Q (Stone, IAEA, INDC(NDS)-0833, 2021). A site's number counts its element's sites in the structure's order.", "Spin–orbit coupling is left out, which can move the gradients at and beside Ir. In our tests it moved some heavy elements' by next to nothing, and Bi's in Bi₂Se₃ by over half."], "caution": "Some of these results are doubtful; see the notes after them.", "structure": {"cell": {"a": 5.444, "b": 9.714, "c": 11.333}, "sites": [["Y", "8i", 0, 0, 0.3585], ["Rh", "4a", 0, 0, 0], ["Rh", "8e", 0.25, 0.25, 0], ["Ir", "8f", 0.25, 0.25, 0.25], ["B", "16m", 0, 0.1548, 0.1336]], "relaxed_in": "r²SCAN", "starting_structure": "a calculated one from the Open Quantum Materials Database"}, "values": {"sites": {"Y": {"Vzz_1e21_V_per_m2": 7.64, "asymmetry": 0.79}, "Rh1": {"Vzz_1e21_V_per_m2": 6.26, "asymmetry": 0.68}, "Rh2": {"Vzz_1e21_V_per_m2": -3.98, "asymmetry": 0.63}, "Ir": {"Vzz_1e21_V_per_m2": -12.7, "asymmetry": 0.95, "Vzz_axis": "along a", "isotope": "191Ir", "quadrupole_coupling_size_MHz": 250, "highest_NQR_line_MHz": 143}, "B": {"Vzz_1e21_V_per_m2": 0.95, "asymmetry": 0.6, "isotope": "11B", "quadrupole_coupling_size_MHz": 0.934, "highest_NQR_line_MHz": 0.494}}}, "ground_state": {"method": "r²SCAN", "program": "dft", "energy_above_hull_meV_per_atom": 2, "magnetic_order": "none"}, "notes_on_the_results": {"notes": ["By Löwdin's projections in the DFT code, Ir's d orbitals hold 7.82 electrons, and dxy + dx²−y² − (dxz + dyz)/2 − dz² is +0.17, with z along the axis of Vzz. These counts move charge from anions to cations, so they compare only between sites with like neighbours, and to about 0.03 electron. A positive imbalance makes Vzz more positive, but uneven p orbitals, which aren't counted, often outweigh it.", "The gradient at Ir is less sure than the known error says.", "At Y, Rh1, Rh2 and B, a coarser mesh of k-points may change the gradient by up to a quarter, or by 0.04 × 10²¹ V/m² where it is small.", "Where the asymmetry is near 1, Vzz's sign and axis say little."]}, "run_times": {"this_property": ["r²SCAN single point with electric field gradients (11 atoms, 1,372 k-points): 35 s on 4 vCPUs (Intel Xeon).", "r²SCAN single point with electric field gradients on a coarser k-mesh as a check (11 atoms, 9×9×9 k-mesh): 30 s on 4 vCPUs (Intel Xeon).", "r²SCAN single point (11 atoms, 9×9×9 k-mesh): 9 s on 16 vCPUs (AMD EPYC).", "Together these used 6.7 vCPU-minutes."]}}